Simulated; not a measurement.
{"formula": "Fr6SnCl8", "space_group": "R-3", "property": "spin–orbit splittings at the band edges", "method": {"name": "r²SCAN with spin–orbit coupling", "program": "dft", "known_error": "In our tests on 11 semiconductors with no atom heavier than tellurium, r²SCAN's split-off energies were typically 5% under the measured ones (in Carrier and Wei, arXiv:cond-mat/0403409), while its gaps are usually too narrow, and its spin splittings have had only one test against measurement (Sakano et al., arXiv:1205.3005)."}, "notes": ["The bands, and so the gap, were made self-consistent with spin–orbit coupling, with no atom moved.", "The crystal has an inversion, which with time reversal keeps every level twofold, so no band's spins are split.", "The ground state's gap with the coupling is from another run, whose band edges were sought in another way.", "Coordinates of k are in the reciprocal axes of the conventional cell.", "The remaining notes are on the crystal's structure and ground state.", "Nearly all the compounds of Fr from which the hull is built are copies of like elements' compounds, so a missing competing phase is likelier than usual.", "The gap of a halide in r²SCAN+rVV10 is typically 25 to 35% too narrow, by our tests."], "structure": {"cell": {"a": 10.048, "c": 20.325}, "sites": [["Fr", "18f", 0.0182, 0.4098, 0.9154], ["Sn", "3a", 0, 0, 0], ["Cl", "6c", 0, 0, 0.3448], ["Cl", "18f", 0.0085, 0.2409, 0.0782]], "relaxed_in": "r²SCAN+rVV10", "starting_structure": "a guess, made by putting other elements into another crystal's structure, with its cell estimated from like compounds, by learned potentials and a fit to DFT's volumes"}, "values": {"r²SCAN_gap_without_the_coupling_eV": 4.06, "r²SCAN_gap_with_the_coupling_eV": 3.98, "valence_top_at": "near k = (0, 0, 1)", "conduction_bottom_at": "near k = (0, 0, 0.69)", "valence_spin_splitting_meV": 0, "valence_spin_splitting_coefficient_α_eV_Å": 0, "conduction_spin_splitting_meV": 0, "conduction_spin_splitting_coefficient_α_eV_Å": 0}, "ground_state": {"method": "r²SCAN+rVV10", "program": "dft", "energy_above_hull_meV_per_atom": 43, "magnetic_order": "none"}, "notes_on_the_results": {"notes": ["Without the coupling, neither edge is a threefold level that lies clear of the other bands, so no split-off energy is given."]}, "run_times": {"this_property": ["r²SCAN single point, 2 runs (15 atoms): 28 s (3×3×3 k-mesh) and 43 s (81 k-points) on 4 vCPUs (AMD EPYC).", "r²SCAN single point with band energies (15 atoms, 3×3×3 k-mesh, bands at 29 k-points): 8 s on 16 vCPUs (AMD EPYC).", "r²SCAN single point with band energies (15 atoms, 3×3×3 k-mesh, bands at 15 k-points): 19 s on 4 vCPUs (AMD EPYC).", "r²SCAN+SOC single point with band energies (15 atoms, 3×3×3 k-mesh, with a search for the band edges): 5.7 min on 16 vCPUs (AMD EPYC).", "Together these used 99 vCPU-minutes."]}}